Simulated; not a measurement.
{"formula": "Y2Sc4Al3N3", "space_group": "C2/c", "property": "electric field gradients and quadrupole couplings", "method": {"name": "r²SCAN", "program": "dft", "known_error": "In our tests on 74 crystals, 83 quadrupole couplings of various elements lay typically 10% from the measured ones, and within 25% four times in five, though small ones can be far off."}, "notes": ["The gradients are for atoms at rest. Vzz is the tensor's principal value of largest size. A coupling is the size of eQVzz/h, for the isotope's tabulated quadrupole moment Q (Stone, IAEA, INDC(NDS)-0833, 2021). A site's number counts its element's sites in the structure's order."], "values": {"sites": {"Y": {"Vzz_1e21_V_per_m2": 2.6, "asymmetry": 0.08}, "Sc1": {"Vzz_1e21_V_per_m2": -0.56, "asymmetry": 0.48, "isotope": "45Sc", "quadrupole_coupling_size_MHz": 2.95, "highest_NQR_line_MHz": 0.618}, "Sc2": {"Vzz_1e21_V_per_m2": -0.54, "asymmetry": 0.36, "isotope": "45Sc", "quadrupole_coupling_size_MHz": 2.86, "highest_NQR_line_MHz": 0.604}, "Al1": {"Vzz_1e21_V_per_m2": -3.46, "asymmetry": 0.08, "Vzz_axis": "at 90° to its shortest bond (to Al)", "isotope": "27Al", "quadrupole_coupling_size_MHz": 12.3, "highest_NQR_line_MHz": 3.68}, "Al2": {"Vzz_1e21_V_per_m2": -3.45, "asymmetry": 0.08, "Vzz_axis": "at 90° to its shortest bond (to Al)", "isotope": "27Al", "quadrupole_coupling_size_MHz": 12.2, "highest_NQR_line_MHz": 3.67}, "N1": {"Vzz_1e21_V_per_m2": 1.64, "asymmetry": 0.07, "isotope": "14N", "quadrupole_coupling_size_MHz": 0.812, "highest_NQR_line_MHz": 0.622}, "N2": {"Vzz_1e21_V_per_m2": -1.17, "asymmetry": 0.58, "isotope": "14N", "quadrupole_coupling_size_MHz": 0.577, "highest_NQR_line_MHz": 0.517}}}, "structure": {"cell": {"a": 9.82, "b": 5.671, "c": 14.864, "beta": 102.97}, "sites": [["Y", "8f", 0.0446, 0.0831, 0.8874], ["Sc", "8f", 0.109, 0.4097, 0.0785], ["Sc", "8f", 0.2271, 0.4188, 0.4215], ["Al", "4e", 0, 0.4308, 0.25], ["Al", "8f", 0.2424, 0.1576, 0.2501], ["N", "4c", 0.25, 0.25, 0], ["N", "8f", 0.0847, 0.2539, 0.5001]], "relaxed_in": "r²SCAN", "starting_structure": "a calculated one from the Open Quantum Materials Database"}, "ground_state": {"method": "r²SCAN", "program": "dft", "energy_above_hull_meV_per_atom": 68, "magnetic_order": "none"}, "notes_on_the_results": {"notes": ["By Löwdin's projections, Al1's p orbital along the axis of Vzz holds 1.09 electrons, and the two across it 0.76 each on average; Al2's p orbital along the axis of Vzz holds 1.09 electrons, and the two across it 0.76 each on average. These counts move charge from anions to cations, so they compare only between sites with like neighbours, and to about 0.03 electron. In our tests such counts followed large changes of a gradient, but not always those of about 10%.", "At Y, Sc1, Sc2, N1 and N2, a coarser mesh of k-points may change the gradient by up to a quarter, or by 0.04 × 10²¹ V/m² where it is small."]}, "run_times": {"this_property": ["r²SCAN single point with electric field gradients, 2 runs (24 atoms): 14 s (243 k-points) and 30 s (484 k-points) on 16 vCPUs (AMD EPYC).", "r²SCAN single point (24 atoms, 243 k-points): 27 s on 16 vCPUs (AMD EPYC).", "Together these used 19 vCPU-minutes."]}}